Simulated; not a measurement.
{"formula": "KTlAg2Br6", "space_group": "R3", "property": "spin–orbit splittings at the band edges", "method": {"name": "r²SCAN with spin–orbit coupling", "program": "dft", "known_error": "In our tests on 11 semiconductors with no atom heavier than tellurium, r²SCAN's split-off energies were typically 5% under the measured ones (in Carrier and Wei, arXiv:cond-mat/0403409), while its gaps are usually too narrow, and its spin splittings have had only one test against measurement (Sakano et al., arXiv:1205.3005)."}, "notes": ["The bands, and so the gap, were made self-consistent with spin–orbit coupling, with no atom moved.", "Coordinates of k are in the reciprocal axes of the conventional cell.", "The remaining notes are on the crystal's structure and ground state.", "r²SCAN+rVV10 puts Cu's and Ag's filled d levels too high, so such a compound's gap is typically 1 to 2 eV too narrow, and can close."], "caution": "Some of these results are doubtful; see the notes after them.", "structure": {"cell": {"a": 7.211, "c": 20.05}, "sites": [["K", "3a", 0, 0, 0], ["Tl", "3a", 0, 0, 0.4832], ["Ag", "3a", 0, 0, 0.2972], ["Ag", "3a", 0, 0, 0.815], ["Br", "9b", 0, 0.341, 0.8888], ["Br", "9b", 0.0081, 0.6045, 0.0617]], "relaxed_in": "r²SCAN+rVV10", "starting_structure": "a calculated one from the Alexandria database"}, "values": {"r²SCAN_gap_without_the_coupling_eV": 0.55, "r²SCAN_gap_with_the_coupling_eV": 0.54, "valence_top_at": "near k = (0, 0, 0.25)", "conduction_bottom_at": "Γ", "valence_spin_splitting_meV": 31, "conduction_spin_splitting_meV": 0, "conduction_spin_splitting_coefficient_α_eV_Å": 0.08}, "ground_state": {"method": "r²SCAN+rVV10", "program": "dft", "energy_above_hull_meV_per_atom": 39, "magnetic_order": "none"}, "notes_on_the_results": {"notes": ["r²SCAN's gap with the coupling, 0.54 eV, is well under HSE06's with spin–orbit coupling, 1.26, which can make the spin splittings many times too large.", "Without the coupling, neither edge is a threefold level that lies clear of the other bands, so no split-off energy is given.", "Spins at the valence edge: the band's two branches lie 31 meV apart. The edge lies 0.078 Å⁻¹ from Γ, where time reversal makes them meet, and 18 meV higher than the band there. The mean of the two branches is higher at the edge too, and without the coupling the edge already lies 0.07 Å⁻¹ from Γ. So it has been moved by something besides the splitting, and no linear coefficient describes it. Close to Γ the band's branches part by 2αk, with α of 0.47 eV Å along [0 0 1] and next to nothing across it, which doesn't count as the edge's.", "Spins at the conduction edge: the band's two branches lie within 1 meV of each other. Near Γ they part by 2αk, with a linear coefficient α of 0.08 eV Å across [0 0 1] and next to nothing along it. The spins point towards the point or away from it, in a radial pattern. Their component along any one axis makes up at most 50% of their squared length, with each direction of k weighted by its splitting squared. Rashba's pattern makes up 0% of the spins' squared length, with the same weights."]}, "run_times": {"this_property": ["r²SCAN single point, 2 runs (10 atoms): 11 s (50 k-points) and 16 s (5×5×5 k-mesh) on 4 vCPUs (Intel Xeon).", "r²SCAN single point with band energies (10 atoms, 98 k-points, bands at 89 k-points): 16 s on 16 vCPUs (Intel Xeon).", "r²SCAN single point with band energies, 3 runs (10 atoms, 98 k-points): from 21 s (bands at 19 k-points) to 30 s (bands at 22 k-points) on 4 vCPUs (Intel Xeon), summing to 76 s.", "r²SCAN+SOC single point with band energies (10 atoms, 4×4×4 k-mesh, with a search for the band edges over many further k-points): 27 s on 16 vCPUs (Intel Xeon).", "Together these used 18 vCPU-minutes."]}}